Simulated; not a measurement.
{"film": "amorphous In–Ga oxide (In:Ga = 1:1)", "atoms_in_a_cell": {"In": 36, "Ga": 36, "O": 108}, "method": "Plane-wave PAW calculations in our DFT code, on periodic amorphous cells of about 72 metal atoms, which a learned potential quenched and r²SCAN relaxed. The other methods are single points there, and the nuclei are at rest. DD-PBE0 has 1/ε∞ of exact exchange, and HISS is a double range-separated hybrid. DD-RSH-CAM has Thomas and Fermi's range here, counting the d shells, which isn't fitted to ε(q) as the published method's is. In the gaps that share is 0.275 and that range 1.28 Å⁻¹, while for ε∞ DD-PBE0's share is 1.11 over r²SCAN's ε∞ of the cell. The structures are from the one k-point (¼, ¼, ¼), and the levels and masses from a 2×2×2 mesh that includes Γ. Permittivities are by perturbation theory, with the field on a shifted 2×2×2 mesh. The middle of the smooth cutoff is at 540 eV, or 510 in the hybrids and 570 in TASK, and the ageing's trials were at 330.", "film's_making": "The film is modelled by 8 cubic, periodic and stoichiometric cells of 180 atoms, with no surface and no hydrogen of their own. A learned potential cooled each from a melt, at 10 K/ps from 1,900 to 700 K, at no pressure. r²SCAN relaxed the cells to zero pressure, though a cube keeps a shear stress of about 1 GPa, and aged them: it put a vacancy (neutral, and +2) or a proton at each O, or a hydride beside each metal atom, relaxed, undid that and relaxed again, and kept any form that was over 0.04 eV lower with no O–O or metal–metal bond. A wider search can still find lower ones. A sputtered or ALD film isn't made so, and its structure may differ.", "definitions": "The gap is from the highest filled level to the lowest empty one. The former is a localised tail state, so it isn't a Tauc gap. An edge's zero is the electrostatic potential within 0.5 Å of the O nuclei, less the free atom's, as a mean. It depends on the PAW datasets, so only changes between films in one method mean anything. Those aren't band offsets, since the zero moves with O's neighbours, as a core level does. The mass is the mean of three at the conduction band's minimum, with no carriers. The ions' part is harmonic and at fixed strain, and one soft mode can raise it greatly, so a film's is its cells' median. A metal atom is bonded to each O within 2.65 Å for In, 2.4 for Ga and 2.5 for Zn. The number of atoms that a state is spread over is the inverse of the sum of their shares' squares. Bragg strength is the mean of the three largest |⟨exp(ik·r)⟩|², and crystal-like atoms are counted by Steinhardt's q₆, each for the more ordered of the cations and the anions. A cell that passed 0.35 or 25% was dropped.", "known_errors": "In one cell of InGaZnO₄, Γ alone gave gaps within 0.05 eV (1.1%) of this mesh's in r²SCAN, TASK, HSE06, PBE0, DD-RSH-CAM and G₀W₀, and finer meshes raised r²SCAN's ε∞ by 0.4%. G₀W₀'s gap there, at Γ, was 21% wider from HSE06 than from r²SCAN. Before any ageing, eight cells of InGaZnO₄ that were three times as large had mean gaps at Γ 11 ± 4% narrower in r²SCAN and 7 ± 2% in HSE06 than eight of this size (with standard errors). So the gap isn't converged in size, probably since a larger cell holds a deeper tail state. In r²SCAN those cells were 1.3 ± 0.8% denser, and their mean bonds 0.1 to 0.2% longer. For ten cells drawn at random across the films, r²SCAN in VASP (at 600 eV, with its own PAW datasets) gave gaps at Γ 1.2 to 2.7% narrower than our DFT code's, and pressures of 0.8 to 1.1 GPa, which our DFT code's stiffnesses turn into 0.8 to 1.2% more volume. With harder datasets, at 750 eV and Γ alone, one of them had −0.6 GPa.", "lab_check": "Against measured films, r²SCAN's densities of InGaZnO₄, In₂O₃ and Ga₂O₃ were 2.3% off and the peaks of six bond lengths 0.9% (root mean squares), within our bars of 5 and 2%. Ten measured gaps, of eight compositions from In:Ga:Zn 1:0:1 to Ga₂O₃, were compared with the nearest of ours. On average HSE06's were 21% too narrow, which misses our bar of 15%, r²SCAN's 56%, TASK's 25% and those of G₀W₀ on r²SCAN 6%, while HISS's were 8% too wide, DD-PBE0's 9% and DD-RSH-CAM's 34%. A measured gap is an extrapolated onset, which leaves out the tail states that set these. HSE06's changes with composition were off by 18% of the measured changes (0.14 eV), within our bar of 50%. With no bar set, for InGaZnO₄ and Ga₂O₃ the root of DD-PBE0's ε∞ was 3 to 5% under the refractive index at 620 to 980 nm, and that ε∞ with the ions' part was 1 and 10% over the static permittivity. The masses and edges weren't checked.", "cell": 6, "structure_in_r²SCAN": {"cube's_side_Å": 13.2311, "positions_Å": ["In 3.047 0.703 0.075", "In 10.790 10.246 5.911", "In 11.261 1.084 0.309", "In 0.123 1.162 2.779", "In 7.718 8.056 12.110", "In 4.723 3.388 6.020", "In 7.114 6.588 9.377", "In 7.480 11.960 5.596", "In 6.370 11.683 10.421", "In 5.622 5.346 12.401", "In 2.670 4.170 10.965", "In 11.798 3.547 10.846", "In 10.624 9.497 9.565", "In 2.912 7.300 12.787", "In 7.900 10.362 1.997", "In 5.229 9.381 7.662", "In 12.864 6.389 12.242", "In 5.104 9.813 4.394", "In 10.220 5.983 9.661", "In 8.466 7.715 4.037", "In 10.916 0.316 5.487", "In 8.617 4.735 6.511", "In 5.627 7.401 2.005", "In 11.479 3.347 6.976", "In 0.748 6.013 2.386", "In 8.492 3.777 11.994", "In 10.980 4.320 0.849", "In 5.996 2.480 1.619", "In 6.080 0.803 8.160", "In 3.103 12.004 8.715", "In 2.452 11.898 2.641", "In 11.419 0.101 10.058", "In 0.891 4.621 8.334", "In 2.286 8.522 6.491", "In 4.837 10.585 0.452", "In 1.764 8.666 10.091", "Ga 3.400 4.586 2.058", "Ga 9.359 12.880 2.594", "Ga 0.066 0.174 7.412", "Ga 12.098 11.571 2.747", "Ga 6.682 5.002 4.181", "Ga 7.396 1.816 4.789", "Ga 1.335 1.325 10.675", "Ga 3.420 6.353 4.684", "Ga 5.781 3.777 9.427", "Ga 4.187 13.007 5.548", "Ga 1.878 11.391 11.941", "Ga 2.993 8.816 2.292", "Ga 12.330 9.775 12.004", "Ga 3.269 1.535 3.289", "Ga 11.002 5.424 4.015", "Ga 0.247 9.143 1.195", "Ga 5.957 12.713 2.919", "Ga 10.297 2.353 3.381", "Ga 12.568 7.976 7.629", "Ga 8.053 8.920 7.068", "Ga 9.014 11.740 8.307", "Ga 2.807 2.080 8.167", "Ga 7.643 5.152 1.410", "Ga 5.726 1.678 11.541", "Ga 0.873 3.409 0.072", "Ga 0.173 6.027 5.649", "Ga 4.775 9.061 10.645", "Ga 9.296 11.078 12.634", "Ga 8.785 0.486 11.303", "Ga 1.414 2.756 5.689", "Ga 0.049 8.628 4.468", "Ga 0.201 10.748 8.601", "Ga 8.913 2.621 8.995", "Ga 1.032 11.646 5.382", "Ga 11.076 8.718 2.779", "Ga 3.900 6.334 8.314", "O 1.525 7.208 4.925", "O 10.566 4.789 5.680", "O 8.129 12.018 11.479", "O 12.457 8.263 13.059", "O 7.199 3.865 2.774", "O 6.870 6.713 0.243", "O 9.289 8.736 5.775", "O 4.851 10.587 9.321", "O 1.196 9.819 5.234", "O 7.904 12.087 3.512", "O 4.220 1.572 4.987", "O 11.850 10.102 1.635", "O 6.696 1.207 3.137", "O 5.054 1.346 13.216", "O 1.875 4.592 1.021", "O 12.770 2.563 1.041", "O 1.550 9.986 2.227", "O 8.830 7.451 10.495", "O 10.347 6.972 3.341", "O 3.732 5.691 11.836", "O 6.947 4.855 10.764", "O 0.585 10.457 12.827", "O 1.433 1.349 6.962", "O 12.906 7.956 2.752", "O 6.709 7.963 7.839", "O 7.235 6.362 2.816", "O 7.621 1.808 11.804", "O 1.612 2.187 3.993", "O 12.596 12.298 6.047", "O 12.265 13.046 1.544", "O 12.833 5.345 4.023", "O 4.219 0.055 2.550", "O 2.619 5.404 9.206", "O 9.335 9.256 2.905", "O 1.316 7.110 11.344", "O 9.119 5.069 0.336", "O 8.695 5.779 8.264", "O 10.555 10.110 11.684", "O 2.156 2.428 12.237", "O 6.941 0.659 6.168", "O 1.039 8.921 8.145", "O 4.884 5.071 4.708", "O 6.635 8.980 3.207", "O 12.689 1.628 10.760", "O 9.774 1.334 1.910", "O 3.858 8.127 8.967", "O 5.727 10.261 11.804", "O 4.307 8.545 0.825", "O 4.459 12.842 7.353", "O 10.458 11.655 9.354", "O 1.983 0.739 1.867", "O 2.626 0.667 9.422", "O 1.687 2.953 9.463", "O 13.069 12.584 9.059", "O 12.553 5.562 0.913", "O 4.651 5.653 1.282", "O 0.174 4.013 6.314", "O 12.800 9.712 10.188", "O 5.534 0.344 10.285", "O 9.630 3.809 10.202", "O 9.230 1.572 4.675", "O 3.194 11.752 0.042", "O 2.653 12.376 4.794", "O 11.823 9.869 4.200", "O 11.733 1.276 7.234", "O 5.474 5.348 8.489", "O 7.301 12.286 8.552", "O 0.457 4.348 11.728", "O 4.782 3.183 10.878", "O 4.028 7.830 3.606", "O 4.022 10.410 2.680", "O 1.814 7.587 1.293", "O 7.088 2.557 8.928", "O 11.316 7.592 8.925", "O 11.921 9.876 7.631", "O 2.736 3.577 6.716", "O 6.734 3.867 0.186", "O 4.073 2.910 2.318", "O 3.569 6.803 6.540", "O 3.215 9.020 11.603", "O 5.501 11.964 4.641", "O 9.433 2.982 7.310", "O 1.480 11.613 7.378", "O 10.390 4.083 2.849", "O 10.560 2.874 12.593", "O 0.476 6.431 7.453", "O 11.210 5.534 11.421", "O 3.955 9.717 6.127", "O 11.873 1.779 4.173", "O 2.484 5.301 3.478", "O 10.665 12.286 3.768", "O 10.444 13.179 12.007", "O 6.001 7.680 10.872", "O 7.745 6.104 5.269", "O 6.779 10.082 6.215", "O 8.853 9.854 8.429", "O 12.068 4.255 8.835", "O 1.983 10.879 10.111", "O 9.298 11.807 1.099", "O 6.296 11.619 1.452", "O 9.489 0.990 9.644", "O 12.287 7.662 5.776", "O 8.221 9.634 0.012", "O 1.536 13.195 11.921", "O 6.887 3.468 5.519", "O 4.682 2.493 8.020", "O 0.446 12.199 3.559", "O 9.505 11.948 6.445"], "greatest_shear_stress_from_being_held_cubic_GPa": 1.3}, "network_in_r²SCAN": {"percent_of_atoms_by_their_number_of_bonds": {"In": {"4": 6, "5": 53, "6": 42}, "Ga": {"4": 47, "5": 47, "6": 6}, "O": {"3": 69, "4": 31}}, "bonds'_quartiles_Å": {"In–O": [2.098, 2.148, 2.217], "Ga–O": [1.853, 1.892, 1.94]}, "percent_of_linked_polyhedra_that_share": {"a corner": 77, "an edge": 23, "a face": 0}, "radius_of_a_cell's_widest_void_to_the_nuclei_Å": 2.6, "Bragg_strength": 0.18, "percent_of_crystal-like_atoms": 0, "mean_Bader_charges_e": {"In": 1.96, "Ga": 1.96, "O": -1.3}}, "edge_states_in_HSE06": {"highest_filled": {"atoms_that_it_is_spread_over": 16, "percent_on": {"In": 3, "Ga": 3, "O": 94}}, "lowest_empty": {"atoms_that_it_is_spread_over": 157, "percent_on": {"In": 31, "Ga": 16, "O": 53}}}, "warnings_on_these_values": ["permittivities: soft_polar_mode"], "values": {"gap, in eV": {"r²SCAN": 1.8, "TASK": 2.85, "HSE06": 2.84, "HISS": 3.79, "DD-PBE0": 3.77, "DD-RSH-CAM": 4.49, "G₀W₀ on r²SCAN": 3.29}, "valence edge against a reference at the O atoms, in eV": {"r²SCAN": -10.56, "TASK": -11.13, "HSE06": -11.31, "HISS": -12.35, "DD-PBE0": -11.9, "DD-RSH-CAM": -12.63}, "conduction edge against a reference at the O atoms, in eV": {"r²SCAN": -8.76, "TASK": -8.28, "HSE06": -8.47, "HISS": -8.56, "DD-PBE0": -8.12, "DD-RSH-CAM": -8.14}, "electron's effective mass, in m₀": {"r²SCAN": 0.239, "TASK": 0.292, "HSE06": 0.259}, "optical permittivity ε∞": {"r²SCAN": 3.95, "DD-PBE0": 3.6}, "ions' part of the static permittivity": {"r²SCAN": 9.6}, "density, in g/cm³": {"r²SCAN": 6.0}, "mean In–O bond, in Å": {"r²SCAN": 2.165}, "mean Ga–O bond, in Å": {"r²SCAN": 1.916}, "mean number of bonds of In": {"r²SCAN": 5.36}, "mean number of bonds of Ga": {"r²SCAN": 4.58}, "mean number of bonds of O": {"r²SCAN": 3.31}}, "ageing_in_r²SCAN": {"trials": 396, "of_which_lowered_the_cell": 0, "lower_forms_taken": 0, "each_cell's_fall_in_energy_eV": [0.0], "like_trials_afterwards_at_random_sites": 24, "falls_of_over_0.04_eV_in_those": []}, "note_on_the_runs": "A run of the ageing, or of its test, holds dozens to hundreds of relaxations, of which only the longest gives the steps and atoms below. A figure in a warning there is one run's.", "run_times": ["anneals by molecular dynamics, and relaxations with a learned potential, and not DFT, 7 runs (180 atoms): 117 to 1,114 s each on one shared H100.", "r²SCAN relaxation of the atoms and the volume, in our DFT code (180 atoms): 47 s on 16 vCPUs (AMD EPYC).", "r²SCAN relaxations that age the cell, in our DFT code, 2 runs (179 to 181 atoms): 148 to 1,212 s each on one H200.", "permittivities by perturbation theory, in r²SCAN and then DD-PBE0, in our DFT code (180 atoms): 194 s on one H200.", "single points in r²SCAN, TASK, HSE06, HISS, DD-PBE0, DD-RSH-CAM, with the search for lower states, in our DFT code (180 atoms): 217 s on one H200.", "G₀W₀ on r²SCAN, in our DFT code (180 atoms): 46 s on one H200.", "effective masses by perturbation theory, in r²SCAN, TASK and HSE06, in our DFT code (180 atoms): 23 s on one H200.", "r²SCAN relaxations that test the cell's ageing, in our DFT code (179 atoms): 106 s on one H200."]}